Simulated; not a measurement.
{"formula": "CsCuS4", "space_group": "P2_12_12_1", "property": "point defect", "of": {"defect": "Br on S's site", "site": ["S", "4a", 0.1818, 0.9007, 0.0963]}, "method": {"name": "DD-RSH-CAM supercell at one k-point, with the atoms held where r²SCAN+rVV10 left them after a search in PBEsol, and corrected for its size", "program": "VASP 6.6.1, with our DFT code for the band gap and the permittivities, and pydefect 0.10.1 for the correction", "known_error": "Seventeen donors' levels were 0.19 eV from measured ones on average, but the six deeper than 0.1 eV were 0.4 off and the worst 1.7."}, "notes": ["Charges from +1 to −1 were calculated, in a supercell of 48 atoms whose images lie 10.2 Å apart. There, at one mean-value k-point, away from Γ, VASP relaxed 14 defect structures with PBEsol, and then, with r²SCAN+rVV10, the best at each charge that the defect held. A relaxation stops, often at its first step in the second functional, once it is predicted to gain under 4 meV more in the first or 8 meV in the second, and that gain is counted. One that runs out of steps may have up to 50 meV left. The size correction (after Kumagai and Oba) uses a static permittivity of 5.4 to 8.6 by axis. Of three sites it is on the one that is lowest at a charge of +1, by 0.43 and 1.22 eV in PBEsol. Its other charges were started only there, and on another site its levels may differ. Of the four sites that S has, only three were calculated.", "Only the nearest neighbours are listed, so longer bonds may be left out.", "The remaining notes are on the crystal's structure and ground state.", "r²SCAN+rVV10 puts Cu's and Ag's filled d levels too high, so such a compound's gap is typically 0.6 to 1.1 eV too narrow, and can close."], "caution": "Some of these results are doubtful; see the notes after them.", "values": {"host_band_gap_eV": 3.66, "stable_charges": [1, 0, -1], "transition_levels": [{"charges": "+1/0", "above_valence_band_eV": 0.99, "below_conduction_band_eV": 2.66}, {"charges": "0/-1", "above_valence_band_eV": 1.69, "below_conduction_band_eV": 1.97}]}, "structure": {"cell": {"a": 5.208, "b": 8.713, "c": 13.472}, "sites": [["Cs", "4a", 0.1633, 0.0713, 0.3353], ["Cu", "4a", 0.0338, 0.1423, 0.0623], ["S", "4a", 0.0682, 0.568, 0.9239], ["S", "4a", 0.1212, 0.706, 0.5926], ["S", "4a", 0.1506, 0.3597, 0.8486], ["S", "4a", 0.1818, 0.9007, 0.0963]], "relaxed_in": "r²SCAN+rVV10", "starting_structure": "a measured one from the Crystallography Open Database"}, "ground_state": {"method": "r²SCAN+rVV10", "program": "our DFT code", "energy_above_hull_meV_per_atom": 5, "magnetic_order": "none"}, "notes_on_the_results": {"notes": ["VASP then ran DD-RSH-CAM on three of the defect's structures and on the perfect cell, with the atoms held. Those are the states that were stable in r²SCAN or might become so, and the hybrid hasn't tested any other charge. The valence-band top is the perfect cell's highest level, moved by r²SCAN's step from its k-point to the true top, and the gap of 3.7 eV is DD-RSH-CAM's by our DFT code. DD-RSH-CAM's share of exact exchange falls from 100% at short range to 20% at long range, which is the inverse of the crystal's electronic permittivity, and is half way between at 0.4 Å. In our tests DD-RSH-CAM gives Cu₂O its measured gap, but makes those of CuCl, CuBr and CuI 0.5 to 0.8 eV too wide.", "As the Fermi level rises through the gap, the defect's charge goes from +1 to 0, then −1. (+1/0) lies 0.99 eV above the valence-band top and 2.66 eV below the conduction-band bottom. (0/−1) lies 1.69 eV above the valence-band top and 1.97 eV below the conduction-band bottom.", "Counting from the valence-band top, the study from r²SCAN+rVV10's energies, in HSE06's gap of 2.8 eV, has (+1/0) at 0.61 eV; (0/−1) at 1.35 eV. That puts (+1/0) 2.24 eV and (0/−1) 1.50 eV below HSE06's conduction-band bottom.", "At a charge of +1, it has 1 Cu at 2.54 Å and 1 S at 2.83 Å, where S had 1 S at 2.05 Å and 1 Cu at 2.29 Å, and one S atom has moved 0.8 Å away from the defect's site. At a charge of 0, with one unpaired electron and 62% of the atoms' spin on two S and one Cu, it has 1 Cu at 2.47 Å, where S had 1 S at 2.05 Å and 1 Cu at 2.29 Å (of which 1 S is now 3.39 Å away), and 2 S atoms have moved 1.6 to 2.1 Å off their sites. At a charge of −1, it has 1 Cu at 2.55 Å, where S had 1 S at 2.05 Å and 1 Cu at 2.29 Å (of which 1 S is now 3.50 Å away), and lies 0.3 Å off the site, and 2 S atoms have moved 1.8 to 2.2 Å off their sites.", "At a charge of 0, DD-RSH-CAM leaves a force of 1.4 eV/Å, net of any in the perfect cell, on an atom, so that state might gain up to some tenths of an eV by relaxing."]}, "run_times": {"this_property": ["Our DFT code, r²SCAN DFPT permittivity and Born charges with their ground state (24 atoms, 30 k-points, further k-points of its own for the field's response): 71 s on 16 vCPUs (AMD EPYC).", "Our DFT code, RPA@r²SCAN dielectric matrix at one q-point with its ground state (24 atoms, 2 k-points, 2,550 empty bands, 100 eV screening cutoff): 5.3 min on 16 vCPUs (Intel Xeon).", "Our DFT code, DD-RSH-CAM single point (24 atoms, 20 k-points): 3.0 min on 32 vCPUs (Intel Xeon).", "Our DFT code, DD-RSH-CAM's screened stand-in single point with band energies (24 atoms, 20 k-points, bands at 3 k-points): 4.6 min on 32 vCPUs (Intel Xeon).", "Our DFT code, r²SCAN single point (24 atoms, 16 k-points): 16 s on 4 vCPUs (AMD EPYC).", "Our DFT code, r²SCAN single point (24 atoms, 60 k-points): 18 s on 16 vCPUs (AMD EPYC).", "Our DFT code, r²SCAN single point with band energies, 3 runs (24 atoms, 16 k-points): from 12 s (bands at 19 k-points) to 35 s (bands at 48 k-points) on 16 vCPUs (AMD EPYC), summing to 64 s.", "Our DFT code, HSE06 single point with band energies (24 atoms, 20 k-points, bands at 3 k-points): 5.0 min on 32 vCPUs (Intel Xeon).", "Our DFT code, r²SCAN single point with band energies (24 atoms, 54 k-points, bands at 4 k-points): 11 s on 16 vCPUs (AMD EPYC).", "Our DFT code, r²SCAN DFPT Γ-point phonons, permittivity and Born charges with their ground state (24 atoms, 30 k-points, further k-points of its own for the field's response): 2.4 min on 16 vCPUs (AMD EPYC).", "pydefect, finite-size charge corrections, 15 runs: 2 to 4 s each on 4 vCPUs, summing to 39 s.", "Its runs, timed or not, include those on the perfect crystal, and the semilocal search for the defect's structures."]}}